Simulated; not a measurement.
{"formula": "Rb5ZnO2Te", "space_group": "P4/mmm", "property": "band gap", "method": {"name": "HSE06, without phonons or spin–orbit coupling", "program": "dft", "known_error": "In our tests HSE06 left no gap in two magnets that are measured to have one of about 1 eV or more."}, "notes": ["The calculation keeps the crystal's symmetry, so it could miss a gap that needs orbitals or charges to order, or atoms to pair.", "The remaining notes are on the crystal's structure and ground state.", "r²SCAN+rVV10 can give a metal moments that are too large, or that the real one lacks, and can choose the wrong order."], "caution": "The crystal's structure or ground state is in some doubt; see the notes after the results.", "values": {"band_gap_eV": 0.0}, "structure": {"cell": {"a": 5.64, "c": 9.414}, "sites": [["Rb", "1a", 0, 0, 0], ["Rb", "4i", 0, 0.5, 0.2679], ["Zn", "1b", 0, 0, 0.5], ["O", "2g", 0, 0, 0.312], ["Te", "1c", 0.5, 0.5, 0]], "relaxed_in": "r²SCAN+rVV10", "starting_structure": "a calculated one from the Alexandria database"}, "ground_state": {"method": "r²SCAN+rVV10", "program": "dft", "energy_above_hull_meV_per_atom": 14, "band_gap_eV": 0.0, "band_gap_with_spin_orbit_eV": 0.0, "magnetic_order": "ferromagnetic", "kind_of_order_is_decided_in_this_method": false}, "notes_on_the_results": {"notes": ["The valence and conduction bands overlap, by at least 0.66 eV.", "It isn't counted as a half-metal in HSE06: the majority spin has a gap of 0.62 eV, but the Fermi level lies at or beyond its lower edge.", "The remaining notes are on the crystal's structure and ground state.", "The magnetic order is undecided, since no order with opposed spins was tried."]}, "run_times": {"this_property": ["HSE06 single point with band energies (9 atoms, 75 k-points, bands at 3 k-points, spin-polarised): 58 s on 16 vCPUs (Intel Xeon)."]}}